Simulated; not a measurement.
{"formula": "C9H14N4O3", "space_group": "Pc", "property": "band gap", "method": {"name": "HSE06, without phonons or spin–orbit coupling, but for the values that name the coupling", "program": "dft", "known_error": "In our tests on crystals of molecules or rare-gas atoms, HSE06's gap was 2 to 4.6 eV narrower than our G₀W₀'s and 3.8 narrower than one measured band gap, though 0.3 above one edge of absorption."}, "notes": ["HSE06's band edges were sought on its k-mesh, at points where the ground state's bands lie at or near their edges, and where its own levels pointed to a narrower gap. So a place that symmetry doesn't fix is usually taken from those bands, and is only rough.", "Coordinates of k are in the reciprocal axes of the conventional cell."], "structure": {"cell": {"a": 4.536, "b": 13.886, "c": 9.033, "beta": 116.66}, "sites": [["C", "2a", 0, 0.0027, 0], ["C", "2a", 0.0748, 0.366, 0.3294], ["C", "2a", 0.0851, 0.2022, 0.0573], ["C", "2a", 0.2274, 0.4429, 0.7306], ["C", "2a", 0.2666, 0.4597, 0.1726], ["C", "2a", 0.2933, 0.1268, 0.1806], ["C", "2a", 0.7804, 0.0732, 0.8682], ["C", "2a", 0.8745, 0.2172, 0.7508], ["C", "2a", 0.9587, 0.3829, 0.6737], ["H", "2a", 0.0402, 0.4401, 0.0621], ["H", "2a", 0.1542, 0.3086, 0.4217], ["H", "2a", 0.2145, 0.0158, 0.4795], ["H", "2a", 0.2282, 0.2671, 0.0717], ["H", "2a", 0.37, 0.1532, 0.3064], ["H", "2a", 0.4714, 0.4603, 0.1402], ["H", "2a", 0.5143, 0.1105, 0.164], ["H", "2a", 0.5521, 0.0865, 0.8785], ["H", "2a", 0.7167, 0.0446, 0.7456], ["H", "2a", 0.7153, 0.3881, 0.5713], ["H", "2a", 0.8617, 0.3417, 0.2168], ["H", "2a", 0.8641, 0.0631, 0.4945], ["H", "2a", 0.8716, 0.2192, 0.0785], ["H", "2a", 0.9995, 0.4289, 0.3773], ["O", "2a", 0.1083, 0.041, 0.1625], ["O", "2a", 0.3467, 0.3877, 0.2972], ["O", "2a", 0.6654, 0.1975, 0.6115], ["N", "2a", 0.0643, 0.304, 0.7713], ["N", "2a", 0.3863, 0.3136, 0.8826], ["N", "2a", 0.4828, 0.3971, 0.8574], ["N", "2a", 0.9569, 0.1642, 0.8881]], "relaxed_in": "r²SCAN+rVV10", "starting_structure": "a measured one from the Crystallography Open Database"}, "values": {"band_gap_eV": 4.62, "gap_type": "indirect", "valence_top_at": "near k = (0.47, 0.5, −0.67)", "conduction_bottom_at": "zone-boundary point k = (0, 0.5, 0)", "least_direct_gap_eV": 4.96, "least_direct_gap_at": "zone-boundary point k = (0.5, 0, 0)", "band_gap_with_spin_orbit_eV": 4.62}, "ground_state": {"method": "r²SCAN+rVV10", "program": "dft", "energy_above_hull_meV_per_atom": 274, "band_gap_eV": 3.49, "magnetic_order": "none"}, "notes_on_the_results": {"notes": ["Spin–orbit coupling doesn't change the gap in r²SCAN on this structure, and so is taken not to change HSE06's.", "The remaining notes are on the crystal's structure and ground state.", "Its volume ends 6% smaller than in the measured structure from which it began. The calculation leaves out thermal and zero-point expansion."]}, "run_times": {"this_property": ["HSE06 single point with band energies (60 atoms, 12 k-points, bands at 7 k-points): 34 s on 16 vCPUs (AMD EPYC).", "r²SCAN single point, 2 runs (60 atoms): 10 s (20 k-points) and 31 s (84 k-points) on 16 vCPUs (AMD EPYC).", "r²SCAN single point with band energies, 3 runs (60 atoms, 20 k-points): from 18 s (bands at 26 k-points) to 38 s (bands at 91 k-points) on 16 vCPUs (AMD EPYC), summing to 91 s.", "r²SCAN+SOC single point with band energies (60 atoms, 20 k-points, with a search for the band edges over many further k-points): 2.2 min on 16 vCPUs (AMD EPYC).", "Together these used 79 vCPU-minutes.", "Of these, the runs added for a study of the band edges with spin–orbit coupling (methods run: r²SCAN, r²SCAN+SOC) used 70 vCPU-minutes.", "A calculation may also rest on runs that weren't added for it."]}}